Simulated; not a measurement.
{"formula": "MgSiAsP", "space_group": "I2_12_12_1", "property": "point defect", "of": {"defect": "Si vacancy"}, "method": {"name": "r²SCAN supercell at one k-point, searched from several starting structures in PBEsol, corrected for its size, and set against HSE06's band edges", "program": "VASP 6.6.1, with our DFT code for the band edges and the permittivity, and pydefect 0.10.1 for the correction"}, "notes": ["Charges from +2 to −4 were calculated, in a supercell of 48 atoms whose images lie 10.6 Å apart. There, at one mean-value k-point, away from Γ, VASP relaxed 45 defect structures with PBEsol, and then, with r²SCAN, the best at each charge that the defect held. A relaxation stops, often at its first step in the second functional, once it is predicted to gain under 4 meV more in the first or 8 meV in the second, and that gain is counted. One that runs out of steps may have up to 50 meV left. The size correction (after Kumagai and Oba) uses a static permittivity of 10.3 to 10.7 by axis.", "The remaining notes are on the crystal's structure and ground state.", "The gap in r²SCAN is typically 20 to 30% too narrow, by our tests."], "caution": "Some of these results are doubtful; see the notes after them.", "values": {"host_band_gap_eV": 1.89, "stable_charges": [2, 1, 0, -2, -3], "further_charges_may_be_stable": true, "transition_levels": [{"charges": "+2/+1", "above_valence_band_eV": 0.68, "below_conduction_band_eV": 1.21}, {"charges": "+1/0", "above_valence_band_eV": 0.73, "below_conduction_band_eV": 1.16}, {"charges": "0/-2", "above_valence_band_eV": 1.79, "below_conduction_band_eV": 0.1}, {"charges": "-2/-3", "above_valence_band_eV": 1.83, "below_conduction_band_eV": 0.06}], "formation_energy_with_fermi_level_at_valence_band_top_eV": {"+2": 1.13, "+1": 1.81, "0": 2.54, "-1": 4.47, "-2": 6.12, "-3": 7.95, "-4": 10.18}, "formation_energy_with_fermi_level_in_mid_gap_eV": 2.54, "growth_for_these_energies": {"favours_the_defect": "most", "chemical_potentials_from_elements_at_0_K_eV": {"Si": -0.28}, "in_equilibrium_with": ["solid MgSiAs₂ from the Materials Project", "solid Mg₃As₂ from the Materials Project", "solid MgAs₄ from the Materials Project"]}, "opposite_growth": {"chemical_potentials_from_elements_at_0_K_eV": {"Si": 0.0}, "in_equilibrium_with": ["elemental Si"], "adds_to_formation_energy_eV": 0.28}, "unpaired_electrons": {"+2": 0, "+1": 1, "0": 0, "-2": 0, "-3": 1}, "capture_of_a_carrier": {"charge_before": 1, "captures": "electron", "zero_phonon_line_eV": 1.16, "relaxation_energy_eV": 0.62, "mean_phonon_energy_meV": 26, "huang_rhys_factor": 24.3, "classical_barrier_to_nonradiative_capture_eV": 0.12, "emission_peak_if_radiative_eV": 0.54, "emission_width_at_300_K_eV": 0.44}}, "structure": {"cell": {"a": 5.78, "b": 5.853, "c": 10.44}, "sites": [["Mg", "4c", 0, 0.25, 0.1172], ["Si", "4c", 0, 0.25, 0.621], ["As", "4a", 0.2838, 0, 0.25], ["P", "4b", 0.25, 0.5452, 0]], "relaxed_in": "r²SCAN", "starting_structure": "a calculated one, made by putting other elements into a structure from the Materials Project or the Crystallography Open Database and relaxing it with the learned potential PET-OMat"}, "ground_state": {"method": "r²SCAN", "program": "our DFT code", "energy_above_hull_meV_per_atom": 5, "magnetic_order": "none"}, "notes_on_the_results": {"notes": ["Aligned by the mean electrostatic potential, HSE06's valence-band top lies 0.27 eV below r²SCAN's, and its conduction-band bottom 0.06 eV above r²SCAN's, whose gap is 1.56 eV with the supercell's settings. Unless it is said below, a deep level stays put while those edges move, so its depth changes by that edge's shift.", "The level (0/−2) takes more than one electron at once (negative U), and there the charge −1 lies 0.14 eV higher.", "At a charge of −3, with one unpaired electron and 72% of the atoms' spin on two As, its 2 nearest P (at first 2.26 Å away) move by under 0.05 Å on average, and its 2 nearest As (at first 2.35 Å away) move about 0.2 Å inwards. At a charge of −2, its 2 nearest P (at first 2.26 Å away) move by under 0.05 Å on average, and its 2 nearest As (at first 2.35 Å away) move about 0.35 Å inwards, and two As have formed a bond of 2.62 Å. At a charge of 0, one As atom nearby moves 2.3 Å, into the empty site, and then has 2 P at 2.34 to 2.37 Å and 1 As at 2.49 Å. At a charge of +1, with one unpaired electron and 45% of the atoms' spin on one Si, one As atom nearby moves 2.1 Å, into the empty site, and then has 2 P at 2.35 Å and 1 As at 2.48 Å. At a charge of +2, one As atom nearby moves 2.1 Å, into the empty site, and then has 2 P at 2.36 Å and 1 As at 2.46 Å.", "These energies put the crystal 5 meV per atom above its competing phases of other formulas, which is within the functional's error, so it is taken as level with them, which narrows the chemical potentials' range or fixes them.", "At a charge of +1 the defect can capture an electron from the conduction-band bottom, which frees 1.16 eV. The atoms then move, by 5.3 amu^½ Å in mass-weighted distance, and give 0.62 eV to phonons, so the emission peaks at 0.54 eV. Of that relaxation, 0.04 eV is the correction for the cell's size, mostly for the ions' polarisation beyond it. The motion and its forces are only those within the cell. By the forces that set off that motion, the phonons' mean energy is 26 meV, and so the Huang–Rhys factor is 24. That makes the band 0.30 eV wide at half its height in the cold, and 0.44 eV at 300 K. The two states' parabolas cross 0.12 eV up, which is the classical barrier to capture without light. Any error in HSE06's gap passes into these energies. Stiff modes rule the phonons' mean energy, so the Huang–Rhys factor is a lower bound. In our tests in GaN, this method's emission peaks were 0.15 to 0.9 eV too low.", "At a charge of −2 or above, the vacancy's holes can bond the anions around it in many ways. So further starting structures brought those anions together, or moved one towards the empty site. The most promising new structures, if any, were also relaxed in r²SCAN, and count where it finds them clearly lower. A still lower one isn't ruled out. That near the conduction-band bottom, and at so high a charge, (0/−2) and (−2/−3) may not lie in the gap at all, given the error of the correction for the cell's size.", "The closed shell at a charge of −4 didn't come out stable, but may be, since in r²SCAN the size correction and the valence-band top's move to HSE06's come to over two thirds of its level's height.", "The size correction reaches 3.5 eV, so the energy at a charge of −3 and −4 is less sure. The charge +1 is stable by only 0.03 eV, which is within this method's error, so it may not be stable at all. At a charge of 0, +1 and +2 it has in effect become As on Si's site beside a vacancy of As. No barrier to that change was calculated, so a plain vacancy may persist, with other levels. Only the nearest neighbours are listed, so longer bonds may be left out."], "on_the_method": {"known_error": "This sort of defect wasn't checked systematically, but donors' levels deeper than 0.1 eV were 0.4 eV from measured ones on average, and anion vacancies' 0.6 eV; formation energies were 0.5 eV off for Schottky and Frenkel pairs, nearly all in halides, and a like calculation of neutral oxygen vacancies was 0.8 eV off."}}, "run_times": {"this_property": ["Our DFT code, r²SCAN single point (8 atoms, 72 k-points): 10 s on 4 vCPUs (AMD EPYC).", "Our DFT code, HSE06 single point with band energies (8 atoms, 4×4×4 k-mesh, bands at 3 k-points): 42 s on 16 vCPUs (AMD EPYC).", "Our DFT code, r²SCAN single point with band energies (8 atoms, 5×5×5 k-mesh, bands at 4 k-points): 11 s on 4 vCPUs (AMD EPYC).", "Our DFT code, r²SCAN DFPT Γ-point phonons, permittivity and Born charges with their ground state (8 atoms, 96 k-points, further k-points of its own for the field's response): 31 s on 16 vCPUs (AMD EPYC).", "pydefect, finite-size charge corrections, 47 runs: 1 to 3 s each on 4 vCPUs, summing to 1.8 min.", "Its runs, timed or not, include those on the perfect crystal, and any on an element, but not those behind its hull of competing phases."]}}